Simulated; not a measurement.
{"formula": "K2Sc2US6", "space_group": "C2/m", "property": "Bader charges", "method": {"name": "r²SCAN+rVV10, with Bader's analysis of the density", "program": "our DFT code", "known_error": "In our tests on over 100 crystals, our DFT code's and VASP's mean charges of an element differed by 0.01 e in the median, and by about 0.3 e at most, in perchlorates, where our DFT code's match a calculation with all the electrons."}, "notes": ["A Bader charge is not an oxidation state: in a salt it's usually smaller, and in an alloy it also counts how the atoms share the space.", "Our own script averages the atoms' charges, and gives any maximum of the density on a bond between two like atoms of a non-metal or metalloid to those atoms.", "The values leave out spin–orbit coupling.", "The remaining notes are on the crystal's structure and ground state.", "A partly filled 5f shell has several states in r²SCAN, and a calculation can end in one that is up to 0.1 eV per atom above the lowest, with another gap and another ranking of the magnetic orders.", "The ground state's moments on uranium are the spins alone, without the orbital moments that spin–orbit coupling brings. The real moments on uranium, and their order, may be quite different, or they may vanish.", "r²SCAN puts the filled 5f levels of uranium too high and the empty ones too low, so the real gap may be much wider than r²SCAN's.", "With spin–orbit coupling a gap in r²SCAN+rVV10 is usually too narrow, so it needn't be nearer the real one than the gap without.", "r²SCAN+rVV10 can choose the wrong magnetic order, or give one to a crystal that really has none."], "caution": "The crystal's structure or ground state is in some doubt; see the notes after the results.", "values": {"mean_charges_e": {"K": 0.82, "Sc": 1.88, "U": 2.13, "S": -1.26}, "mean_basin_volumes_Å3": {"K": 21.6, "Sc": 10.2, "U": 19.3, "S": 32.3}}, "structure": {"cell": {"a": 6.629, "b": 11.608, "c": 7.706, "beta": 106.73}, "sites": [["K", "4g", 0, 0.1654, 0], ["Sc", "4h", 0, 0.3327, 0.5], ["U", "2c", 0, 0, 0.5], ["S", "4i", 0.2799, 0, 0.3067], ["S", "8j", 0.235, 0.1728, 0.6929]], "relaxed_in": "r²SCAN+rVV10", "starting_structure": "a calculated one from the Alexandria database"}, "ground_state": {"method": "r²SCAN+rVV10", "program": "our DFT code", "energy_above_hull_meV_per_atom": 9, "magnetic_order": "antiferromagnetic"}, "notes_on_the_results": {"notes": ["The basins leave out 3% of the cell, where the density is under 0.001 electrons per bohr³.", "The remaining notes are on the crystal's structure and ground state.", "In its magnetic order, a distortion strains the crystal by up to 0.3% and shifts atoms by up to 0.01 Å, which is averaged out in the structure that is given."]}, "run_times": {"this_property": ["Our DFT code, r²SCAN+rVV10 single point with Bader charges (22 atoms, 84 k-points, spin-polarised): 15 min on 16 vCPUs (Intel Xeon)."]}}